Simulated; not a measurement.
{"step": "O–H → H on another O, sought towards the channel's middle, in a cell of charge +1", "site": "one of the stack's own O atoms", "place": "2.3 Å into the amorphous In₃GaZn₂O₈ from interface 1, amorphous In₃GaZn₂O₈ under amorphous Al₂O₃", "stack": "amorphous Al₂O₃ on amorphous In₃GaZn₂O₈", "series": ["a proton's hop in amorphous In₃GaZn₂O₈, towards the channel's middle, in a stack of amorphous Al₂O₃ on amorphous In₃GaZn₂O₈, by its depth at interface 1, amorphous In₃GaZn₂O₈ under amorphous Al₂O₃"], "model": "The clean cell has 270 atoms and is 11.0 × 11.0 Å in the plane. It repeats 15 Å of amorphous In₃GaZn₂O₈ and 12 Å of amorphous Al₂O₃, with no vacuum. The periodic stack has 15 Å of amorphous In₃GaZn₂O₈ and 12 Å of amorphous Al₂O₃, with two abrupt interfaces and no hydrogen. Both glasses were melted and quenched together, with walls to keep their cations from mixing, on the learned potential NEP89, and then annealed on the learned potential PET-MAD, while a restraint kept the layers from polarising along the normal. This one was chosen from 8 that r²SCAN relaxed, by their energies, gaps, built-in fields and odd coordinations. It was quenched as InGaZnO₄, and In then replaced half of the Ga, evenly in depth and on the sites with more neighbours. r²SCAN aged it by keeping whichever of 882 local disturbances lowered it, and relaxed its atoms and its period at a fixed area. The glass rearranged on that replacement, with atoms moving by up to 2.1 Å, so a site may have other neighbours than in the InGaZnO₄ stack. It is one model of many possible local structures.", "method": "Plane-wave PAW DFT in our DFT code, with waves that fade out about a cutoff of 510 eV and end at 561, the one k-point (¼, ¼, ¼) and 0.01 eV of Gaussian smearing. A model of springs sketched routes for this step, with its possible partners and the sides from which they meet. A learned potential followed those, and proposed 3 routes. The meta-GGA r²SCAN took a single point at each one's top, and relaxed the ends of each, with all atoms free in a fixed lattice. It ran a climbing-image nudged elastic band of five inner images on 2 of them, and the one with about the lowest top is given, with a preference for the named bonds and for low ends. The screened hybrid HSE06 then relaxed that route's ends and band again. The values in the double range-separated hybrid HISS are single points on HSE06's structures. A charge's periodic images are removed by this study's own solution of Komsa and Pasquarello's model for layered dielectrics. A band edge is the bulk's in the same functional, lined up by the potential in its layer. Every functional's start, top and end were solved with a search for lower electronic states. This is one step at one site of one model, and another mechanism can be lower. The energies have no vibrations, tunnelling or temperature.", "known_errors": "Against 10 measured activation energies of H₂'s reaction with dangling bonds and of the H's loss, with zero-point terms, HSE06 was 0.35 eV off on average (16% of their size). That missed our marks, but beat predicting no change between like cases. The others' mean misses were: HISS 0.36 eV (17%), r²SCAN 0.39 eV (18%). At the Si and Ge of a channel, its barriers counted from H₂ in the gas were on average 0.33 eV too low (21%), and its energies to free an H atom 0.48 eV too high (18%). Some of the measured barriers count from H₂ dissolved in the oxide, which could move that first error by 0.1 eV (6%) either way. Those are all in Si, SiGe, SiC or SiO₂, and no other material's, passivant's or step's energy was checked. In 162 cases drawn at random, a wider search from another seed found a top over 0.1 eV lower in r²SCAN for 11, by up to 1.05 eV (65% of its barrier). In 124 cases, VASP's r²SCAN barrier on the same structures differed by 0.01 eV on average (0.9%).", "notes": ["In HSE06 the program warned that an end may lie above its minimum, which would make the barrier from it too low.", "In r²SCAN another route's start, with the reactants placed otherwise, lies 0.27 eV under this one's, so the barrier from there is that much higher."], "conventions": "The reaction energy is the end's less the start's. Each is this route's own local minimum, with the reactants or the products side by side, and their lowest form can lie well under it. Atoms keep their numbers in the clean stack, but for added ones and the site's own H, which follow those, and z runs across the layers. Each near atom is given in one periodic image, so a bond may cross the cell's edge. An IAO charge is an atom's charge in our DFT code's intrinsic atomic orbitals. This thin cell's gap is wider than the bulk's, so it can hold a carrier on atoms that it would leave in a thick layer.", "bonds_in_HSE06": {"broken": ["Ga18–O78", "In30–O218", "O253–H271"], "formed": ["Ga18–O193", "In30–O127", "In31–O218", "O78–H271"]}, "barrier_eV": {"HSE06": 0.12, "HISS": 0.21, "r²SCAN": 0.09}, "reverse_barrier_eV": {"HSE06": 0.93, "HISS": 0.94, "r²SCAN": 0.99}, "reaction_energy_eV": {"HSE06": -0.81, "HISS": -0.73, "r²SCAN": -0.9}, "agreement_of_the_functionals": {"spread_of_the_barrier": "0.12 eV, or 100% of HSE06's barrier", "all_give_the_reaction_energy_one_sign": true}, "paths": {"HSE06": {"distance_along_it_angstrom": [0.0, 0.73, 1.52, 2.1, 2.81, 3.49, 4.16], "uncorrected_energy_eV": [0.0, 0.1, 0.13, -0.54, -0.78, -0.78, -0.77], "lengths_angstrom": {"Ga18–O78": [1.94, 2.15, 2.6, 2.61, 2.82, 2.93, 3.11], "Ga18–O193": [2.91, 2.36, 2.01, 2.0, 2.02, 2.03, 2.02], "In30–O127": [3.29, 3.34, 3.32, 3.31, 3.14, 2.83, 2.3], "In30–O218": [2.17, 2.17, 2.16, 2.13, 2.18, 2.29, 2.75], "In31–O218": [2.85, 2.84, 2.96, 2.98, 2.83, 2.58, 2.36], "O78–H271": [2.24, 2.03, 1.58, 1.0, 0.97, 0.97, 0.97], "O253–H271": [0.99, 0.99, 1.04, 1.66, 2.31, 2.54, 2.78]}}, "r²SCAN": {"distance_along_it_angstrom": [0.0, 0.73, 1.4, 1.98, 2.62, 3.19, 3.81], "uncorrected_energy_eV": [0.0, 0.06, 0.09, -0.56, -0.81, -0.85, -0.88], "lengths_angstrom": {"Ga18–O78": [1.96, 2.28, 2.55, 2.58, 2.75, 2.87, 3.06], "Ga18–O193": [2.78, 2.19, 2.01, 2.0, 2.02, 2.02, 2.01], "In30–O127": [3.23, 3.25, 3.25, 3.24, 3.06, 2.79, 2.33], "In30–O218": [2.2, 2.2, 2.19, 2.16, 2.21, 2.32, 2.7], "In31–O218": [2.7, 2.7, 2.81, 2.82, 2.72, 2.52, 2.36], "O78–H271": [2.25, 2.02, 1.56, 1.0, 0.97, 0.97, 0.97], "O253–H271": [1.0, 0.99, 1.06, 1.69, 2.29, 2.53, 2.79]}}}, "hydrogen's_vibrations_in_r²SCAN": {"moving_atoms_with_all_others_held": ["H271"], "harmonic_modes_per_cm": {"start": [825, 1246, 3084], "top": [980, 1293, 2124], "end": [689, 1029, 3490]}, "note": "The top's unstable mode needs atoms that are held here, so it isn't among these, and the top's zero-point term keeps a mode too many.", "zero_point_energy_to_add_eV": {"barrier": {"H": -0.047, "D": -0.033}, "reverse_barrier": {"H": -0.05, "D": -0.036}, "reaction_energy": {"H": 0.003, "D": 0.002}}}, "rates": {"about": "Estimates as (kT/h) exp(−barrier/kT), with any zero-point term above, and with no entropy or tunnelling. They are for atoms that already lie as at that end, so the supply of a reactant isn't in them. A barrier under 0.15 eV has none, nor has a path with no top between its ends, or an end that is held or that lies over a dip. The isotope ratio is from the harmonic partition functions of the modes above. An error of 0.1 eV is a factor of 18 at 125 °C, and of 6 at 400 °C.", "forward at 125 °C": {"log10_per_second": {"HISS": 10.9}, "rate_over_that_with_D_for_every_moving_H": 1.5}, "forward at 400 °C": {"log10_per_second": {"HISS": 11.9}, "rate_over_that_with_D_for_every_moving_H": 1.3}, "reverse at 125 °C": {"log10_per_second": {"HSE06": 1.8, "HISS": 1.7, "r²SCAN": 1.0}, "spread_in_decades": 0.8, "rate_over_that_with_D_for_every_moving_H": 1.6}, "reverse at 400 °C": {"log10_per_second": {"HSE06": 6.6, "HISS": 6.5, "r²SCAN": 6.1}, "spread_in_decades": 0.5, "rate_over_that_with_D_for_every_moving_H": 1.4}}, "electrons_in_HSE06": {"gap of amorphous In₃GaZn₂O₈, eV": 2.26, "start": {"iao_charges": {"H271": 0.39, "O78": -0.84, "O253": -0.77}}, "top": {"iao_charges": {"H271": 0.38, "O78": -0.86, "O253": -0.78}}, "end": {"iao_charges": {"H271": 0.37, "O78": -0.77, "O253": -0.92}}}, "ends_in_HSE06": {"start": [{"atom": "H271", "bonds_angstrom": {"O253": 0.99}}, {"atom": "O78", "bonds_angstrom": {"Ga18": 1.941, "In30": 2.088, "In40": 2.165}, "bond_angles_degrees": [94.1, 123.1, 132.0]}, {"atom": "O253", "bonds_angstrom": {"H271": 0.99, "Ga8": 1.875, "Ga18": 2.011, "Zn53": 2.074}, "bond_angles_degrees": [89.1, 92.6, 95.6, 95.9, 124.1, 139.5]}], "end": [{"atom": "H271", "bonds_angstrom": {"O78": 0.97}}, {"atom": "O78", "bonds_angstrom": {"H271": 0.97, "In30": 2.134, "In40": 2.21}, "bond_angles_degrees": [89.4, 92.9, 139.4]}, {"atom": "O253", "bonds_angstrom": {"Ga8": 1.806, "Ga18": 1.87, "Zn53": 1.966}, "bond_angles_degrees": [103.0, 115.8, 130.3]}]}, "near_atoms_in_HSE06_angstrom": {"start": {"H271": [-0.5, -0.14, 0.33], "O253": [0.16, -0.81, 0.63], "O78": [0.33, 1.28, -1.2], "Ga18": [1.63, 0.36, -0.09], "Zn53": [0.01, -2.02, -1.04], "O130": [-1.58, 1.35, 0.84], "O218": [-1.62, -1.14, -1.31], "Ga8": [-0.75, -1.11, 2.24], "O246": [1.43, 1.59, 1.26], "In40": [-0.05, 2.82, 0.27], "O129": [1.82, -1.32, -1.37], "In30": [-1.12, 0.58, -2.52], "O117": [-2.52, -1.11, 1.81], "O204": [-0.56, 0.39, 3.24], "In31": [-3.32, 0.49, 0.3], "Al149": [-1.54, 1.68, 2.57], "O85": [3.24, 0.84, -0.91], "In13": [2.56, 0.07, -2.87], "O206": [-3.06, 1.37, -1.86], "O83": [-0.01, -2.56, 2.97], "O140": [0.67, 0.3, -3.81], "O193": [3.75, -1.23, 1.12], "O103": [1.74, 3.81, -0.53], "O74": [2.2, -3.94, 0.46], "In12": [0.96, -4.18, 2.1], "O127": [-1.37, 2.37, -5.27]}, "top, those over 0.1 Å from the start": {"H271": [0.0, 0.0, 0.0], "O253": [0.35, -0.79, 0.59], "O78": [0.23, 1.1, -1.1], "Ga18": [2.14, 0.04, 0.29], "Zn53": [0.11, -2.02, -1.05], "O130": [-1.66, 1.46, 0.89], "O218": [-1.56, -1.24, -1.34], "Ga8": [-0.72, -1.03, 2.09], "O246": [1.58, 1.49, 1.27], "In40": [0.02, 2.67, 0.27], "O129": [1.98, -1.42, -1.33], "O85": [3.34, 0.79, -0.9], "O193": [3.57, -1.11, 1.12]}, "end, those over 0.1 Å from the start": {"H271": [-0.44, 0.77, -0.84], "O253": [0.63, -1.21, 0.79], "O78": [-0.01, 1.42, -1.4], "Ga18": [2.07, -0.08, 0.36], "Zn53": [-0.01, -1.8, -0.98], "O130": [-1.54, 1.51, 0.82], "O218": [-1.67, -0.93, -1.14], "Ga8": [-0.63, -1.06, 2.07], "O246": [1.5, 1.46, 1.22], "In40": [0.05, 2.82, 0.31], "In30": [-1.24, 0.97, -3.08], "O117": [-2.44, -1.03, 1.76], "In31": [-3.1, 0.42, 0.17], "O85": [3.27, 0.75, -0.84], "O206": [-3.05, 1.44, -2.03], "O83": [-0.18, -2.56, 3.03], "O193": [3.63, -1.11, 1.11], "In12": [0.91, -4.06, 2.09], "O127": [-1.39, 2.25, -4.99]}}, "other_routes_in_r²SCAN": ["Its top lies 0.10 eV over the given one's."], "run_times": ["r²SCAN relaxation in our DFT code (270 atoms): 64 s on 16 vCPUs (AMD EPYC).", "r²SCAN single point with a search for lower states in our DFT code, 4 runs (270 to 271 atoms): 129 to 195 s each on 16 vCPUs (AMD EPYC).", "sketches of the reaction's routes from a model of springs: 5 s on 2 vCPUs (AMD EPYC).", "searches for saddles and their ends with a learned potential, and not DFT (271 atoms): 22 s on one shared H100.", "r²SCAN single point in our DFT code, 3 runs (271 atoms): 60 to 95 s each on 16 vCPUs (AMD EPYC, Intel Xeon).", "r²SCAN relaxation of a reaction's end in our DFT code, 6 runs (271 atoms): 140 to 178 s each on 16 vCPUs (AMD EPYC, Intel Xeon).", "r²SCAN elastic band in our DFT code, 2 runs (271 atoms): 793 to 980 s each on 16 vCPUs (AMD EPYC).", "HSE06 relaxation in our DFT code (270 atoms): 32 s on one H200.", "HSE06 single point with a search for lower states in our DFT code (270 atoms): 598 s on 32 vCPUs (AMD EPYC).", "HSE06 relaxation of a reaction's end in our DFT code, 2 runs (271 atoms): 18 to 22 s each on one H200.", "HSE06 elastic band in our DFT code (271 atoms): 82 s on one H200.", "HSE06 single point with a search for lower states in our DFT code, 2 runs (271 atoms): 41 to 44 s each on one H200.", "HSE06 single point with a search for lower states in our DFT code (271 atoms): 46 s on one H100.", "HISS single point with a search for lower states in our DFT code, 2 runs (271 atoms): 62 to 70 s each on one H100.", "HISS single point with a search for lower states in our DFT code (270 atoms): 909 s on 32 vCPUs (Intel Xeon).", "HISS single point with a search for lower states in our DFT code (271 atoms): 68 s on one H200.", "r²SCAN displacements of hydrogen in our DFT code, 3 runs (271 atoms): 204 to 267 s each on 16 vCPUs (AMD EPYC)."]}